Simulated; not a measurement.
{"formula": "CuAl5Te8", "space_group": "C2", "property": "electric field gradients and quadrupole couplings", "method": {"name": "r²SCAN+rVV10", "program": "dft", "known_error": "In our tests on 74 crystals, 83 quadrupole couplings of various elements lay typically 10% from the measured ones, and within 25% four times in five, though small ones can be far off."}, "notes": ["The gradients are for atoms at rest. Vzz is the tensor's principal value of largest size. A coupling is the size of eQVzz/h, for the isotope's tabulated quadrupole moment Q (Stone, IAEA, INDC(NDS)-0833, 2021). A site's number counts its element's sites in the structure's order.", "Spin–orbit coupling is left out, which can move the gradients at and beside Te. In our tests it moved some heavy elements' by next to nothing, and Bi's in Bi₂Se₃ by over half.", "The remaining notes are on the crystal's structure and ground state.", "r²SCAN+rVV10 puts Cu's and Ag's filled d levels too high, so such a compound's gap is typically 0.6 to 1.1 eV too narrow, and can close.", "With spin–orbit coupling a gap in r²SCAN+rVV10 is usually too narrow, so it needn't be nearer the real one than the gap without."], "caution": "Some of these results are doubtful; see the notes after them.", "structure": {"cell": {"a": 8.445, "b": 11.824, "c": 8.45, "beta": 89.91}, "sites": [["Cu", "2a", 0, 0, 0], ["Al", "2a", 0, 0.488, 0], ["Al", "2b", 0, 0.0107, 0.5], ["Al", "2b", 0, 0.499, 0.5], ["Al", "4c", 0.237, 0.2493, 0.7545], ["Te", "4c", 0.009, 0.6318, 0.7524], ["Te", "4c", 0.0194, 0.1299, 0.2441], ["Te", "4c", 0.243, 0.8686, 0.9879], ["Te", "4c", 0.2466, 0.8678, 0.5146]], "relaxed_in": "r²SCAN+rVV10", "starting_structure": "a guess, made by putting other elements into another crystal's structure, and relaxing or resizing it with learned potentials"}, "values": {"sites": {"Cu": {"Vzz_1e21_V_per_m2": 0.41, "asymmetry": 0.97, "isotope": "63Cu", "quadrupole_coupling_size_MHz": 2.21, "highest_NQR_line_MHz": 1.27}, "Al1": {"Vzz_1e21_V_per_m2": -1.62, "asymmetry": 0.76, "isotope": "27Al", "quadrupole_coupling_size_MHz": 5.75, "highest_NQR_line_MHz": 1.58}, "Al2": {"Vzz_1e21_V_per_m2": -1.63, "asymmetry": 0.71, "isotope": "27Al", "quadrupole_coupling_size_MHz": 5.79, "highest_NQR_line_MHz": 1.61}, "Al3": {"Vzz_1e21_V_per_m2": -0.175, "asymmetry": 0.75, "isotope": "27Al", "quadrupole_coupling_size_MHz": 0.619, "highest_NQR_line_MHz": 0.17}, "Al4": {"Vzz_1e21_V_per_m2": -1.41, "asymmetry": 0.8, "isotope": "27Al", "quadrupole_coupling_size_MHz": 5.0, "highest_NQR_line_MHz": 1.37}, "Te1": {"Vzz_1e21_V_per_m2": -26.0, "asymmetry": 0.17}, "Te2": {"Vzz_1e21_V_per_m2": -28.0, "asymmetry": 0.55}, "Te3": {"Vzz_1e21_V_per_m2": -30.1, "asymmetry": 0.51}, "Te4": {"Vzz_1e21_V_per_m2": -25.7, "asymmetry": 0.2}}}, "ground_state": {"method": "r²SCAN+rVV10", "program": "dft", "energy_above_hull_meV_per_atom": 0, "magnetic_order": "none"}, "notes_on_the_results": {"notes": ["By Löwdin's projections, Cu's d orbitals hold 9.85 electrons, and dxy + dx²−y² − (dxz + dyz)/2 − dz² is +0.01, with z along the axis of Vzz. These counts move charge from anions to cations, so they compare only between sites with like neighbours, and to about 0.03 electron. A positive imbalance makes Vzz more positive, but uneven p orbitals, which aren't counted, often outweigh it.", "Where the asymmetry is near 1, Vzz's sign and axis say little."]}, "run_times": {"this_property": ["r²SCAN+rVV10 single point with electric field gradients (14 atoms, 5×5×5 k-mesh): 19 s on 16 vCPUs (AMD EPYC).", "r²SCAN+rVV10 single point (14 atoms, 5×5×5 k-mesh): 28 s on 16 vCPUs (AMD EPYC).", "Together these used 13 vCPU-minutes."]}}